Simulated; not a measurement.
{"formula": "Sr3TiMo2O9", "space_group": "C2", "property": "electric field gradients and quadrupole couplings", "method": {"name": "r²SCAN+U (U = 1.4 eV on Ti and 2.7 eV on Mo)", "program": "dft", "known_error": "In our tests on 74 crystals, none a known magnet or with a U, 83 quadrupole couplings lay typically 10% from the measured ones, but small ones can be far off, and in four salts with nearly degenerate d orbitals Fe's Mössbauer splittings were mostly 1.6 to 3 times too large."}, "notes": ["The gradients are for atoms at rest. Vzz is the tensor's principal value of largest size. A coupling is the size of eQVzz/h, for the isotope's tabulated quadrupole moment Q (Stone, IAEA, INDC(NDS)-0833, 2021). A site's number counts its element's sites in the structure's order.", "The gradients are those of the magnetic state, whose order, uneven filling of the orbitals or slight distortion can give a site a gradient or an asymmetry that the structure's symmetry forbids. Where it makes a site's atoms differ, the largest is given. An NQR line leaves out the hyperfine field of that order, which would split it.", "The remaining notes are on the crystal's structure and ground state.", "The gap in r²SCAN+U may be too narrow, but a U on Mo or W can also open a gap in a crystal that is really a metal.", "r²SCAN+U can choose the wrong magnetic order, or give one to a crystal that really has none.", "With a U, an order of the d orbitals can distort a crystal far more than it really does."], "caution": "Some of these results are doubtful; see the notes after them.", "structure": {"cell": {"a": 9.69, "b": 5.657, "c": 6.905, "beta": 90.84}, "sites": [["Sr", "2a", 0, 0, 0], ["Sr", "4c", 0.1676, 0.4997, 0.6628], ["Ti", "2b", 0, 0.0013, 0.5], ["Mo", "4c", 0.1659, 0.4995, 0.1687], ["O", "2a", 0, 0.5075, 0], ["O", "4c", 0.0793, 0.2364, 0.336], ["O", "4c", 0.0807, 0.746, 0.3377], ["O", "4c", 0.1675, 0.9919, 0.6615], ["O", "4c", 0.2479, 0.2588, 0.9975]], "relaxed_in": "r²SCAN+U (U = 1.4 eV on Ti and 2.7 eV on Mo)", "starting_structure": "a guess, made by putting other elements into another crystal's structure, and relaxing or resizing it with learned potentials"}, "values": {"sites": {"Sr1": {"Vzz_1e21_V_per_m2": -1.35, "asymmetry": 0.18, "isotope": "87Sr", "quadrupole_coupling_size_MHz": 9.99, "highest_NQR_line_MHz": 1.66}, "Sr2": {"Vzz_1e21_V_per_m2": -1.14, "asymmetry": 0.92, "isotope": "87Sr", "quadrupole_coupling_size_MHz": 8.38, "highest_NQR_line_MHz": 1.3}, "Ti": {"Vzz_1e21_V_per_m2": 0.69, "asymmetry": 0.17, "Vzz_axis": "towards a neighbouring O", "isotope": "49Ti", "quadrupole_coupling_size_MHz": 4.11, "highest_NQR_line_MHz": 0.879}, "Mo": {"Vzz_1e21_V_per_m2": -7.95, "asymmetry": 0.27, "isotope": "95Mo", "quadrupole_coupling_size_MHz": 4.23, "highest_NQR_line_MHz": 1.25}, "O1": {"Vzz_1e21_V_per_m2": 2.35, "asymmetry": 0.02, "isotope": "17O", "quadrupole_coupling_size_MHz": 1.46, "highest_NQR_line_MHz": 0.437}, "O2": {"Vzz_1e21_V_per_m2": 3.26, "asymmetry": 0.3, "isotope": "17O", "quadrupole_coupling_size_MHz": 2.02, "highest_NQR_line_MHz": 0.594}, "O3": {"Vzz_1e21_V_per_m2": -2.99, "asymmetry": 0.83, "isotope": "17O", "quadrupole_coupling_size_MHz": 1.85, "highest_NQR_line_MHz": 0.504}, "O4": {"Vzz_1e21_V_per_m2": -2.38, "asymmetry": 0.96, "isotope": "17O", "quadrupole_coupling_size_MHz": 1.47, "highest_NQR_line_MHz": 0.392}, "O5": {"Vzz_1e21_V_per_m2": 4.19, "asymmetry": 0.84, "isotope": "17O", "quadrupole_coupling_size_MHz": 2.59, "highest_NQR_line_MHz": 0.704}}}, "ground_state": {"method": "r²SCAN+U", "program": "dft", "energy_above_hull_meV_per_atom": 9, "magnetic_order": "antiferromagnetic"}, "notes_on_the_results": {"notes": ["Where the asymmetry is near 1, Vzz's sign and axis say little.", "The remaining notes are on the crystal's structure and ground state.", "The crystal's relaxation began in space group P-3m1 with 15 atoms in the primitive cell, and didn't keep that symmetry.", "The electrons with a U may settle in several states, and this is the lowest that a search found in this cell."]}, "run_times": {"this_property": ["r²SCAN+U single point with electric field gradients (30 atoms, 108 k-points, spin-polarised): 82 s on 16 vCPUs (AMD EPYC)."]}}